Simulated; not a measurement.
{"formula": "Rb2PbO3", "space_group": "Pnma", "property": "relaxed structure and formation energy", "method": {"name": "r²SCAN", "program": "dft", "known_error": "On oxides and halides in our tests, it missed measured formation enthalpies by 0.07 eV per atom and volumes by 1% on average. Its competing phases and elements may have used any of our builds. Put on one zero, their energies agreed within 0.13 meV per atom in nine of ten, but about one magnetic run in fifty ended in another state."}, "notes": ["A learned potential took the relaxation's first steps, and DFT finished it. No distortion of lower symmetry was looked for, except any that an order of spins or orbitals brings, so the crystal may be unstable against one.", "The values with spin–orbit coupling rest on a further run, with no atom moved. All the others leave it out. In our tests on four compounds of Pb, formation energies lay 0.12 eV per atom below measured enthalpies on average without the coupling, and 0.03 below with it.", "The hull is built from a list of measured and predicted phases of these elements, in the same method. Most of those were relaxed by a learned potential and then loosely by DFT, which in a few left the potential's cell as it was.", "Without spin–orbit coupling, which lowers free atoms of Tl, Pb, Bi and Po, the cohesive energy is too high.", "A label such as O1 counts that element's sites, in the structure's order.", "The formation energy is relative to bcc Rb, fcc Pb and O₂ molecules.", "The gap in r²SCAN is typically 20 to 30% too narrow, by our tests."], "values": {"formation_energy_eV_per_atom": -1.349, "energy_above_hull_meV_per_atom": 0, "cohesive_energy_eV_per_atom": 3.49, "band_gap_eV": 1.87, "gap_is_direct": true, "least_direct_gap_eV": 1.87, "density_g_per_cm3": 5.79, "volume_Å3_per_atom": 20.37, "magnetic_order": "none", "formation_energy_with_spin_orbit_eV_per_atom": -1.315, "band_gap_with_spin_orbit_eV": 1.88, "least_direct_gap_with_spin_orbit_eV": 1.89, "dimensions_of_bonding": 3, "is_polar": false, "nearest_neighbours_Å": {"Pb–O": 2.03, "Rb–O": 2.8}, "neighbours": {"Rb": "6 O at 2.80 to 3.14 Å", "Pb": "5 O (1 at 2.03, 2 at 2.18 and 2 at 2.20 Å) [PbO₅ square pyramid]", "O1": "1 Pb at 2.03 Å and 4 Rb (2 at 2.80 and 2 at 2.99 Å)", "O2": "2 Pb at 2.18 and 2.20 Å (99° apart) and 4 Rb at 2.89 to 3.14 Å"}, "shortest_distances_of_other_pairs_Å": {"Pb–Pb": 3.33, "Rb–Rb": 3.56, "Rb–Pb": 3.7}, "lowest_mixture_of_other_formulas": [{"formula": "Rb4PbO4", "space_group": "P-1", "share_of_atoms": 0.6, "formation_energy_eV_per_atom": -1.358, "structure_is_from": "the Materials Project"}, {"formula": "Rb2Pb3O7", "space_group": "Pnma", "share_of_atoms": 0.4, "formation_energy_eV_per_atom": -1.226, "structure_is_by_analogy": true}], "energy_above_that_mixture_meV_per_atom": -44}, "measured": ["Measured at an unlisted temperature: a = 5.980 Å, b = 10.800 Å and c = 7.490 Å (Seeger and Hoppe, Zeitschrift für anorganische und allgemeine Chemie 375, 255, 1970; COD 1525242). The relaxed volume is 1.1% larger. In the measured cell, the relaxed fractional coordinates put every atom within 0.12 Å of its measured place.", "Measured: density 5.84 g/cm³ (single crystal, X-ray density, X-ray diffraction).", "Measured: density 5.69 g/cm³ (directly measured, not X-ray density).", "Measured: volume 20.16 Å³/atom (diffraction)."], "structure": {"cell": {"a": 6.061, "b": 10.911, "c": 7.392}, "sites": [["Rb", "8d", 0.2346, 0.087, 0.1076], ["Pb", "4c", 0.2657, 0.25, 0.6571], ["O", "4c", 0.3376, 0.25, 0.3885], ["O", "8d", 0.0068, 0.1201, 0.7289]], "relaxed_in": "r²SCAN", "before_relaxation": {"source": "a measured one from the Crystallography Open Database", "space_group": "Pnma", "cell": {"a": 5.98, "b": 10.8, "c": 7.49}, "sites": [["Rb", "8d", 0.225, 0.087, 0.106], ["Pb", "4c", 0.247, 0.25, 0.659], ["O", "4c", 0.346, 0.25, 0.391], ["O", "8d", 0.008, 0.119, 0.725]]}}, "notes_on_the_results": {"notes": ["Through its 5 O, Pb shares edges with 2 Pb. That count leaves out Rb.", "Another structure of this formula, a measured one (COD 1527545) in space group Cmc2_1, lies 1 meV per atom above the crystal, which counts as a tie, and has nearly the same volume.", "The relaxed crystal is itself among the listed phases, one from the Materials Project, and the Materials Project or the COD lists a sample in its space group.", "No moments survive from a start with parallel spins.", "The band gap is direct, at Γ. The valence bands are as high at a point near k = (0, 0.38, 0), to within 0.01 eV. Here k is in the reciprocal axes of the conventional cell."]}, "run_times": {"relaxation_and_ground_state": ["The learned potential PET-MAD, first guess at the structure, which DFT may not use (24 atoms): 32 s on 4 vCPUs (AMD EPYC).", "r²SCAN single point, 3 runs (24 atoms): from 15 s (18 k-points) to 30 s (24 k-points, spin-polarised) on 4 vCPUs, summing to 64 s.", "r²SCAN relaxation (24 atoms, 24 k-points, 4 steps): 34 s on 4 vCPUs (Intel Xeon Platinum 8488C).", "r²SCAN single point with band energies, 3 runs (24 atoms, 24 k-points): from 16 s (bands at 7 k-points) to 1.7 min (bands at 58 k-points) on 4 vCPUs, summing to 2.5 min.", "r²SCAN+SOC single point with band energies (24 atoms, 18 k-points, bands at 13 k-points): 3 s on one H100 GPU.", "Together these used 18 vCPU-minutes and 3 s of an H100."]}}